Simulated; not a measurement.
{"formula": "LaAuZn2", "space_group": "Amm2", "property": "electric field gradients and quadrupole couplings", "method": {"name": "r²SCAN", "program": "dft", "known_error": "These runs use's own PAW data, which differ from the ground state's."}, "notes": ["The gradients are for atoms at rest. Vzz is the tensor's principal value of largest size. A coupling is the size of eQVzz/h, for the isotope's tabulated quadrupole moment Q (Stone, IAEA, INDC(NDS)-0833, 2021). A site's number counts its element's sites in the structure's order.", "Spin–orbit coupling is left out, which can move the gradients at and beside Au. In our tests it moved some heavy elements' by next to nothing, and Bi's in Bi₂Se₃ by over half."], "caution": "Some of these results are doubtful; see the notes after them.", "structure": {"cell": {"a": 6.964, "b": 4.509, "c": 10.47}, "sites": [["La", "2a", 0, 0, 0], ["La", "2b", 0.5, 0, 0.1694], ["Au", "4c", 0.2004, 0, 0.7074], ["Zn", "2a", 0, 0, 0.3005], ["Zn", "2b", 0.5, 0, 0.8784], ["Zn", "4c", 0.3155, 0, 0.4532]], "relaxed_in": "r²SCAN", "starting_structure": "a calculated one from the Alexandria database"}, "values": {"sites": {"La1": {"Vzz_1e21_V_per_m2": 8.81, "asymmetry": 0.84, "isotope": "139La", "quadrupole_coupling_size_MHz": 43.9, "highest_NQR_line_MHz": 8.7}, "La2": {"Vzz_1e21_V_per_m2": -9.75, "asymmetry": 0.19, "isotope": "139La", "quadrupole_coupling_size_MHz": 48.6, "highest_NQR_line_MHz": 10.4}, "Au": {"Vzz_1e21_V_per_m2": 12.1, "asymmetry": 0.21, "Vzz_axis": "along b", "isotope": "197Au", "quadrupole_coupling_size_MHz": 160, "highest_NQR_line_MHz": 80.8}, "Zn1": {"Vzz_1e21_V_per_m2": -1.5, "asymmetry": 0.35, "isotope": "67Zn", "quadrupole_coupling_size_MHz": 4.44, "highest_NQR_line_MHz": 1.3}, "Zn2": {"Vzz_1e21_V_per_m2": 3.27, "asymmetry": 0.53, "isotope": "67Zn", "quadrupole_coupling_size_MHz": 9.63, "highest_NQR_line_MHz": 2.75}, "Zn3": {"Vzz_1e21_V_per_m2": -2.94, "asymmetry": 0.52, "isotope": "67Zn", "quadrupole_coupling_size_MHz": 8.67, "highest_NQR_line_MHz": 2.48}}}, "ground_state": {"method": "r²SCAN", "program": "dft", "energy_above_hull_meV_per_atom": 63, "magnetic_order": "none"}, "notes_on_the_results": {"notes": ["By Löwdin's projections in the DFT code, Au's d orbitals hold 9.65 electrons, and dxy + dx²−y² − (dxz + dyz)/2 − dz² is +0.01, with z along the axis of Vzz. These counts move charge from anions to cations, so they compare only between sites with like neighbours, and to about 0.03 electron. A positive imbalance makes Vzz more positive, but uneven p orbitals, which aren't counted, often outweigh it.", "The gradient at Au is less sure than the known error says. Those of linear gold(I) were 11 to 38% too small, and those of square-planar gold(III) up to 1.9 mm/s off, most of all where the measured one is near zero.", "At La1, La2, Zn1, Zn2 and Zn3, a coarser mesh of k-points may change the gradient by up to a quarter, or by 0.04 × 10²¹ V/m² where it is small.", "Where the asymmetry is near 1, Vzz's sign and axis say little.", "The remaining notes are on the crystal's structure and ground state.", "Another structure of this formula, one from Alexandria in space group Cmcm, lies 44 meV per atom below the crystal."]}, "run_times": {"this_property": ["r²SCAN single point with electric field gradients (8 atoms, 2,304 k-points): 71 s on 4 vCPUs (Intel Xeon).", "r²SCAN single point with electric field gradients on a coarser k-mesh as a check (8 atoms, 1,080 k-points): 1.8 min on 4 vCPUs (Intel Xeon).", "r²SCAN single point (8 atoms, 576 k-points): 79 s on 4 vCPUs (Intel Xeon).", "Together these used 17 vCPU-minutes."]}}